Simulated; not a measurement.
{"formula": "Cs2KMn3Cl9", "space_group": "R3m", "property": "effective masses", "method": {"name": "r²SCAN+U+rVV10 without spin–orbit coupling or phonons, as the bare bands' conductivity masses, averaged over each edge's carriers at 300 K", "program": "The DFT code and BoltzTraP2 26.3.1"}, "notes": ["A carrier's mass is the harmonic mean over directions.", "The distance to the next band is the least at one k-point, among the states within 0.1 eV of the edge.", "Spin–orbit coupling splits a degenerate valence top, and can make the holes' density-of-states mass lighter.", "The moments are held in their order, which a real crystal may have lost at 300 K. Another order, even of nearly the same energy, can halve or double a heavy mass.", "Values are capped at 50 mₑ. A heavier mass is only rough, and the interpolation's noise can make it far too light.", "These masses can depend strongly on the U, and with the same U two codes differed by a quarter in one of our tests. Real carriers in such a crystal may hop as small polarons, which are left out.", "The remaining notes are on the crystal's structure and ground state.", "In our tests on five chlorides and bromides, the gap in r²SCAN with a U was up to 1.5 eV too narrow.", "r²SCAN+U+rVV10 can choose the wrong magnetic order, or give one to a crystal that really has none."], "caution": "Some of these results are doubtful; see the notes after them.", "structure": {"cell": {"a": 7.159, "c": 27.101}, "sites": [["Cs", "3a", 0, 0, 0], ["Cs", "3a", 0, 0, 0.2202], ["K", "3a", 0, 0, 0.4452], ["Mn", "3a", 0, 0, 0.6057], ["Mn", "3a", 0, 0, 0.7201], ["Mn", "3a", 0, 0, 0.8347], ["Cl", "9b", 0.1617, 0.8383, 0.7769], ["Cl", "9b", 0.1649, 0.8351, 0.5521], ["Cl", "9b", 0.1715, 0.8285, 0.3301]], "relaxed_in": "r²SCAN+U+rVV10 (U = 1.7 eV on Mn)", "starting_structure": "a calculated one, made by putting other elements into a structure from the Materials Project or the Crystallography Open Database and relaxing it with the learned potential PET-OMat"}, "values": {"electron_mass_mₑ": 6.8, "electron_masses_by_direction_mₑ": {"in the ab plane": 4.5, "along c": "over 50"}, "electron_density_of_states_mass_mₑ": 4.4, "effective_density_of_conduction_states_at_300_K_per_cm3": 2.3e+20, "distance_to_the_next_conduction_band_of_its_spin_eV": 0.03, "hole_mass_mₑ": 7.7, "hole_masses_by_direction_mₑ": {"in the ab plane": 5.2, "along c": "over 50"}, "hole_density_of_states_mass_mₑ": 12, "effective_density_of_valence_states_at_300_K_per_cm3": 9.9e+20, "distance_to_the_next_valence_band_of_its_spin_eV": 0.0}, "ground_state": {"method": "r²SCAN+U+rVV10", "program": "dft", "energy_above_hull_meV_per_atom": 14, "magnetic_order": "antiferromagnetic"}, "notes_on_the_results": {"notes": ["Electrons: 4.51 mₑ in the ab plane and 740 along c, with a harmonic mean of 6.75. Their density-of-states mass, with all bands and valleys, is 4.42 mₑ. At the edge's own wavevector, the next band of its spin lies 0.06 eV higher. Among the states within 0.1 eV of the edge, that vertical distance falls to about 0.03 eV.", "Holes: 5.15 mₑ in the ab plane and 2000 along c, with a harmonic mean of 7.71. Their density-of-states mass, with all bands and valleys, is 11.6 mₑ. Two bands of one spin meet at the edge, to within 5 meV.", "The magnetic cell is twice as large as the crystal's primitive cell. That folds the bands, so the next band can be the same one, brought from another wavevector."], "on_the_method": {"known_error": "We have no test on magnets or on bands as narrow as its electrons' and holes', whose masses depend strongly on the functional and the U, and whose real carriers often hop as small polarons."}}, "run_times": {"this_property": ["r²SCAN+U+rVV10 single point with band energies, 8 runs (30 atoms, 64 k-points, spin-polarised): from 17 s (bands at 1 k-point) to 8.7 min (bands at 160 k-points) on 16 vCPUs, summing to 31 min.", "BoltzTraP2, band interpolation and Boltzmann transport (30 atoms, 34 bands, 142 irreducible k-points): 7 s on 4 vCPUs (AMD EPYC).", "Together these used 8.4 vCPU-hours."]}}